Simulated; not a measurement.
{"formula": "K2NaAgF6", "space_group": "Fm-3m", "property": "Bader charges", "method": {"name": "r²SCAN, with Bader's analysis of the density", "program": "our DFT code", "known_error": "In our tests on over 100 crystals, our DFT code's and VASP's mean charges of an element differed by 0.01 e in the median, and by about 0.3 e at most, in perchlorates, where our DFT code's match a calculation with all the electrons."}, "notes": ["A Bader charge is not an oxidation state: in a salt it's usually smaller, and in an alloy it also counts how the atoms share the space.", "Our own script averages the atoms' charges, and gives any maximum of the density on a bond between two like atoms of a non-metal or metalloid to those atoms.", "The remaining notes are on the crystal's structure and ground state.", "r²SCAN can choose the wrong magnetic order, or give one to a crystal that really has none."], "caution": "The crystal's structure or ground state is in some doubt; see the notes after the results.", "values": {"mean_charges_e": {"K": 0.91, "Na": 0.9, "Ag": 1.57, "F": -0.72}, "mean_basin_volumes_Å3": {"K": 20.1, "Na": 7.2, "Ag": 12.0, "F": 15.7}}, "structure": {"cell": {"a": 8.495}, "sites": [["K", "8c", 0.25, 0.25, 0.25], ["Na", "4a", 0, 0, 0], ["Ag", "4b", 0.5, 0.5, 0.5], ["F", "24e", 0.2575, 0, 0]], "relaxed_in": "r²SCAN", "starting_structure": "a calculated one from the Open Quantum Materials Database"}, "ground_state": {"method": "r²SCAN", "program": "our DFT code", "energy_above_hull_meV_per_atom": 0, "magnetic_order": "antiferromagnetic"}, "notes_on_the_results": {"notes": ["The remaining notes are on the crystal's structure and ground state.", "Without a U, the gap in r²SCAN of a compound with moments on an open d shell can be several times too narrow."]}, "run_times": {"this_property": ["Our DFT code, r²SCAN single point with Bader charges (20 atoms, 108 k-points, spin-polarised): 1.8 min on 4 vCPUs (Intel Xeon)."]}}